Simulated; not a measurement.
{"formula": "Mg30NiTiO32", "space_group": "P4/mmm", "property": "electric field gradients and quadrupole couplings", "method": {"name": "r²SCAN+U (U = 2.4 eV on Ni and 1.4 eV on Ti)", "program": "our DFT code", "known_error": "In our tests on 74 crystals, none a known magnet or with a U, 83 quadrupole couplings lay typically 10% from the measured ones, but small ones can be far off, and in four salts with nearly degenerate d orbitals Fe's Mössbauer splittings were mostly 1.6 to 3 times too large."}, "notes": ["The gradients are for atoms at rest. Vzz is the tensor's principal value of largest size. A coupling is the size of eQVzz/h, for the isotope's tabulated quadrupole moment Q (Stone, IAEA, INDC(NDS)-0833, 2021). A site's number counts its element's sites in the structure's order.", "The gradient at Ni is less sure than the known error says. In our repeats of gradients over 0.3 × 10²¹ V/m² that passed our other checks, our DFT code's and VASP's sizes differed by over a quarter at 17 of 48 sites of Ni and 12 of 44 of Ir, against 4% of all others.", "The gradients are those of the magnetic state, whose order, uneven filling of the orbitals or slight distortion can give a site a gradient or an asymmetry that the structure's symmetry forbids. Where it makes a site's atoms differ, the largest is given. An NQR line leaves out the hyperfine field of that order, which would split it.", "The remaining notes are on the crystal's structure and ground state.", "In our tests on oxides, the gap in r²SCAN with a U missed measured ones by 0.5 eV on average, and was about as often too wide as too narrow.", "r²SCAN+U can choose the wrong magnetic order, or give one to a crystal that really has none."], "caution": "Some of these results are doubtful; see the notes after them.", "structure": {"cell": {"a": 8.411, "c": 8.478}, "sites": [["Mg", "1a", 0, 0, 0], ["Mg", "1b", 0, 0, 0.5], ["Mg", "2e", 0, 0.5, 0.5], ["Mg", "2f", 0, 0.5, 0], ["Mg", "4j", 0.2518, 0.2518, 0], ["Mg", "4k", 0.2487, 0.2487, 0.5], ["Mg", "8s", 0.2501, 0, 0.2491], ["Mg", "8t", 0.2493, 0.5, 0.2453], ["Ni", "1c", 0.5, 0.5, 0], ["Ti", "1d", 0.5, 0.5, 0.5], ["O", "2g", 0, 0, 0.2505], ["O", "2h", 0.5, 0.5, 0.2725], ["O", "4i", 0, 0.5, 0.2512], ["O", "4l", 0.2492, 0, 0], ["O", "4m", 0.2497, 0, 0.5], ["O", "4n", 0.2426, 0.5, 0], ["O", "4o", 0.2477, 0.5, 0.5], ["O", "8r", 0.2508, 0.2508, 0.2501]], "relaxed_in": "r²SCAN+U (U = 2.4 eV on Ni and 1.4 eV on Ti)", "starting_structure": "a calculated one from the Materials Project"}, "values": {"sites": {"Mg1": {"Vzz_1e21_V_per_m2": 0.4, "asymmetry": 0.0, "isotope": "25Mg", "quadrupole_coupling_size_MHz": 1.95, "highest_NQR_line_MHz": 0.584}, "Mg2": {"Vzz_1e21_V_per_m2": 0.156, "asymmetry": 0.0, "isotope": "25Mg", "quadrupole_coupling_size_MHz": 0.752, "highest_NQR_line_MHz": 0.225}, "Mg3": {"Vzz_1e21_V_per_m2": -0.036, "asymmetry": 0.92, "isotope": "25Mg", "quadrupole_coupling_size_MHz": 0.171, "highest_NQR_line_MHz": 0.046}, "Mg4": {"Vzz_1e21_V_per_m2": -0.98, "asymmetry": 0.44, "isotope": "25Mg", "quadrupole_coupling_size_MHz": 4.73, "highest_NQR_line_MHz": 1.37}, "Mg5": {"Vzz_1e21_V_per_m2": 0.29, "asymmetry": 0.66, "isotope": "25Mg", "quadrupole_coupling_size_MHz": 1.41, "highest_NQR_line_MHz": 0.394}, "Mg6": {"Vzz_1e21_V_per_m2": 0.122, "asymmetry": 0.96, "isotope": "25Mg", "quadrupole_coupling_size_MHz": 0.587, "highest_NQR_line_MHz": 0.156}, "Mg7": {"Vzz_1e21_V_per_m2": -0.15, "asymmetry": 0.81, "isotope": "25Mg", "quadrupole_coupling_size_MHz": 0.723, "highest_NQR_line_MHz": 0.197}, "Mg8": {"Vzz_1e21_V_per_m2": -0.29, "asymmetry": 0.83, "isotope": "25Mg", "quadrupole_coupling_size_MHz": 1.39, "highest_NQR_line_MHz": 0.378}, "Ni": {"Vzz_1e21_V_per_m2": -23.5, "asymmetry": 0.0, "isotope": "61Ni", "quadrupole_coupling_size_MHz": 92.1, "highest_NQR_line_MHz": 46.0}, "Ti": {"Vzz_1e21_V_per_m2": -0.73, "asymmetry": 0.0, "Vzz_axis": "along c (towards a neighbouring O)", "isotope": "49Ti", "quadrupole_coupling_size_MHz": 4.34, "highest_NQR_line_MHz": 0.93}, "O1": {"Vzz_1e21_V_per_m2": -0.04, "asymmetry": 0.0, "isotope": "17O", "quadrupole_coupling_size_MHz": 0.025, "highest_NQR_line_MHz": 0.007}, "O2": {"Vzz_1e21_V_per_m2": -1.16, "asymmetry": 0.0, "isotope": "17O", "quadrupole_coupling_size_MHz": 0.716, "highest_NQR_line_MHz": 0.215}, "O3": {"Vzz_1e21_V_per_m2": 0.086, "asymmetry": 0.74, "isotope": "17O", "quadrupole_coupling_size_MHz": 0.053, "highest_NQR_line_MHz": 0.015}, "O4": {"Vzz_1e21_V_per_m2": 0.31, "asymmetry": 0.61, "isotope": "17O", "quadrupole_coupling_size_MHz": 0.19, "highest_NQR_line_MHz": 0.054}, "O5": {"Vzz_1e21_V_per_m2": 0.169, "asymmetry": 0.46, "isotope": "17O", "quadrupole_coupling_size_MHz": 0.105, "highest_NQR_line_MHz": 0.03}, "O6": {"Vzz_1e21_V_per_m2": 1.35, "asymmetry": 0.2, "isotope": "17O", "quadrupole_coupling_size_MHz": 0.834, "highest_NQR_line_MHz": 0.248}, "O7": {"Vzz_1e21_V_per_m2": -0.87, "asymmetry": 0.94, "isotope": "17O", "quadrupole_coupling_size_MHz": 0.537, "highest_NQR_line_MHz": 0.143}, "O8": {"Vzz_1e21_V_per_m2": 0.198, "asymmetry": 0.29, "isotope": "17O", "quadrupole_coupling_size_MHz": 0.122, "highest_NQR_line_MHz": 0.036}}}, "ground_state": {"method": "r²SCAN+U", "program": "our DFT code", "energy_above_hull_meV_per_atom": 49, "magnetic_order": "ferrimagnetic"}, "notes_on_the_results": {"notes": ["Where the asymmetry is near 1, Vzz's sign and axis say little.", "The remaining notes are on the crystal's structure and ground state.", "The lowest calculated mixture of competing phases rests on the fitted energy of Ni, with which that metal's compounds are usually off by 0.1 eV for each of its atoms, and seldom by over 0.3. Alloys and other metal-rich compounds of Ni are left out in r²SCAN+U, and one of them might lower the mixture.", "The electrons with a U may settle in several states, and this is the lowest that a search found in this cell."]}, "run_times": {"this_property": ["Our DFT code, r²SCAN+U single point with electric field gradients (64 atoms, 96 k-points, spin-polarised): 64 s on 16 vCPUs (AMD EPYC)."]}}